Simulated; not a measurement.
{"formula": "Mn3Cr3O8", "space_group": "C2/m", "property": "band gap", "method": {"name": "HSE06, without phonons or spin–orbit coupling", "program": "dft", "known_error": "In our tests on 44 magnetic insulators of 3d metals, HSE06 missed the measured gap, mostly an edge of absorption, by 0.7 eV on average, and was usually too wide."}, "notes": ["Whether the gap is direct is judged in the zone of the magnetic cell, which is twice as large as the crystal's primitive cell and folds its bands.", "Excitations within a partly filled d shell can absorb light far below this gap.", "The remaining notes are on the crystal's structure and ground state.", "r²SCAN+U can choose the wrong magnetic order, or give one to a crystal that really has none."], "caution": "The crystal's structure or ground state is in some doubt; see the notes after the results.", "values": {"band_gap_eV": 2.57, "gap_type": "indirect", "least_direct_gap_eV": 2.66, "sizes_of_the_largest_moments_within_atomic_spheres_μB": {"Mn": 3.99, "Cr": 2.47}}, "structure": {"cell": {"a": 10.538, "b": 5.945, "c": 5.922, "beta": 124.95}, "sites": [["Mn", "2a", 0, 0, 0], ["Mn", "4i", 0.3784, 0, 0.6323], ["Cr", "2c", 0, 0, 0.5], ["Cr", "4e", 0.25, 0.25, 0], ["O", "4i", 0.2319, 0, 0.7546], ["O", "4i", 0.2518, 0, 0.2224], ["O", "8j", 0.0177, 0.2212, 0.773]], "relaxed_in": "r²SCAN+U (U = 1.7 eV on Mn and 1 eV on Cr)", "starting_structure": "a calculated one from the Materials Project"}, "ground_state": {"method": "r²SCAN+U", "program": "dft", "energy_above_hull_meV_per_atom": 9, "band_gap_eV": 1.2, "magnetic_order": "antiferromagnetic"}, "notes_on_the_results": {"notes": ["The remaining notes are on the crystal's structure and ground state.", "In rougher runs, whose k-points may differ, another magnetic order has nearly the lowest one's energy, and a gap in r²SCAN+U that is about 0.4 eV narrower.", "In its magnetic order, a distortion shifts atoms by up to 0.01 Å, which is averaged out in the structure that is given."]}, "run_times": {"this_property": ["HSE06 single point with band energies (28 atoms, 24 k-points, bands at 4 k-points, spin-polarised): 78 s on 16 vCPUs (AMD EPYC)."]}}